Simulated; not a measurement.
{"formula": "Ac2ZnMnO6", "space_group": "C2/m", "property": "magnetic ground state among collinear orders", "method": {"name": "r²SCAN+U (U = 1.7 eV on Mn)", "program": "dft", "known_error": "On oxides and halides with a U in our tests, it told rightly whether a magnet has a net moment or is an antiferromagnet in 158 of 184, missed measured ordered moments by 0.3 μB on average, and gave an order to 10 of 11 that really have none."}, "notes": ["The moments are spins alone, and a site's is that within a sphere whose radius is about 0.4 of its atom's shortest bond.", "The values with spin–orbit coupling rest on a further run, with no atom moved and the spins started along c. All the others leave it out.", "In our tests on oxides, the gap in r²SCAN with a U missed measured ones by 0.5 eV on average, and was about as often too wide as too narrow."], "caution": "Some of these results are doubtful; see the notes after them.", "structure": {"cell": {"a": 9.667, "b": 5.575, "c": 5.617, "beta": 125.43}, "sites": [["Zn", "2a", 0, 0, 0], ["Mn", "2d", 0, 0.5, 0.5], ["Ac", "4i", 0.2499, 0, 0.7489], ["O", "4i", 0.2597, 0, 0.2183], ["O", "8j", 0.0215, 0.2592, 0.2821]], "relaxed_in": "r²SCAN+U (U = 1.7 eV on Mn)", "starting_structure": "a calculated one from the Alexandria database"}, "values": {"magnetic_order": "antiferromagnetic", "kind_of_order_is_decided_in_this_method": true, "net_moment_μB_per_formula_unit": 0.0, "site_moments_μB": {"Mn": [2.62, -2.62]}, "with_spin_orbit": {"sizes_of_spin_moments_μB": {"Mn": 2.62}}, "without_it_on_the_same_k_points": {"sizes_of_spin_moments_μB": {"Mn": 2.62}}, "list_of_orders": [{"order": "the ground state's order (spins opposed in 3/5 of the Mn–Mn pairs at 5.58 Å and all at 5.62 Å)", "energy_meV_per_magnetic_atom": -6.2}, {"order": "spins opposed in 4/5 of the Mn–Mn pairs at 5.58 Å and none at 5.62 Å", "energy_meV_per_magnetic_atom": -5.3}, {"order": "spins opposed in 3/5 of the Mn–Mn pairs at 5.58 Å and none at 5.62 Å", "energy_meV_per_magnetic_atom": -5.2}, {"order": "spins opposed in 2/5 of the Mn–Mn pairs at 5.58 Å and all at 5.62 Å", "energy_meV_per_magnetic_atom": -4.8}, {"order": "parallel spins", "energy_meV_per_magnetic_atom": 0}]}, "ground_state": {"method": "r²SCAN+U", "program": "dft", "energy_above_hull_meV_per_atom": 0}, "notes_on_the_results": {"notes": ["By their coarse meshes of k-points, the list's energies can be several meV off.", "Spins are opposed in 3/5 of the Mn–Mn pairs at 5.58 Å and in all at 5.62 Å. The spins form alternating (1 1 −1) layers, 4.0 Å apart.", "This is the lowest state found from seven collinear starts. The list's distances and energies, per Mn, are from rougher runs with fewer k-points, on the structure relaxed from parallel spins. With the full k-points, and relaxed only where that promised a gain, this state lies 6.1 meV per Mn below parallel spins. Relaxing this order promised next to no gain, so its structure is the one to which the parallel start relaxed. The list leaves out the state without moments, which lies at +3242."]}}